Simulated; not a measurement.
{"formula": "Cs2KPuBr5", "space_group": "Cmc2_1", "property": "electric field gradients and quadrupole couplings", "method": {"name": "r²SCAN+U (U = 1 eV on Pu)", "program": "dft", "known_error": "In our tests on 74 crystals, none a known magnet or with a U, 83 quadrupole couplings lay typically 10% from the measured ones, but small ones can be far off, and in four salts with nearly degenerate d orbitals Fe's Mössbauer splittings were mostly 1.6 to 3 times too large."}, "notes": ["The gradients are for atoms at rest. Vzz is the tensor's principal value of largest size. A coupling is the size of eQVzz/h, for the isotope's tabulated quadrupole moment Q (Stone, IAEA, INDC(NDS)-0833, 2021). A site's number counts its element's sites in the structure's order.", "Spin–orbit coupling is left out, which can move the gradients at and beside Pu. In our tests it moved some heavy elements' by next to nothing, and Bi's in Bi₂Se₃ by over half.", "The gradients are those of the magnetic state, whose order, uneven filling of the orbitals or slight distortion can give a site a gradient or an asymmetry that the structure's symmetry forbids. Where it makes a site's atoms differ, the largest is given. An NQR line leaves out the hyperfine field of that order, which would split it.", "The remaining notes are on the crystal's structure and ground state.", "In our tests, r²SCAN+U put plutonium's dihalides, Pu₂Cl₅ and Pu₂Br₅ 40 to 110 meV per atom below mixtures of the metal and the trihalide. That is doubtful, since a study of the phase diagram of Pu and PuCl₃ found no lower chloride (Los Alamos report LADC-5728).", "The ground state's two gaps alone don't show whether spin–orbit coupling has inverted the bands.", "With spin–orbit coupling a gap in r²SCAN+U is usually too narrow, unless the bands are inverted, so it needn't be nearer the real one than the gap without.", "r²SCAN+U can choose the wrong magnetic order, or give one to a crystal that really has none."], "caution": "Some of these results are doubtful; see the notes after them.", "structure": {"cell": {"a": 4.694, "b": 20.189, "c": 16.172}, "sites": [["Cs", "4a", 0, 0.0879, 0], ["Cs", "4a", 0, 0.1402, 0.3691], ["K", "4a", 0, 0.4642, 0.2075], ["Pu", "4a", 0, 0.2233, 0.6393], ["Br", "4a", 0, 0.0793, 0.5904], ["Br", "4a", 0, 0.2651, 0.0141], ["Br", "4a", 0, 0.302, 0.2588], ["Br", "4a", 0, 0.371, 0.6738], ["Br", "4a", 0, 0.4928, 0.8909]], "relaxed_in": "r²SCAN+U (U = 1 eV on Pu)", "starting_structure": "a calculated one from the Alexandria database"}, "values": {"sites": {"Cs1": {"Vzz_1e21_V_per_m2": -7.99, "asymmetry": 0.18, "isotope": "133Cs", "quadrupole_coupling_size_MHz": 0.663, "highest_NQR_line_MHz": 0.142}, "Cs2": {"Vzz_1e21_V_per_m2": -4.14, "asymmetry": 0.17, "isotope": "133Cs", "quadrupole_coupling_size_MHz": 0.343, "highest_NQR_line_MHz": 0.073}, "K": {"Vzz_1e21_V_per_m2": -2.16, "asymmetry": 0.0, "isotope": "39K", "quadrupole_coupling_size_MHz": 3.15, "highest_NQR_line_MHz": 1.58}, "Pu": {"Vzz_1e21_V_per_m2": null}, "Br1": {"Vzz_1e21_V_per_m2": 5.83, "asymmetry": 0.89, "Vzz_axis": "along b", "isotope": "79Br", "quadrupole_coupling_size_MHz": 43.5, "highest_NQR_line_MHz": 24.5}, "Br2": {"Vzz_1e21_V_per_m2": -6.82, "asymmetry": 0.81, "Vzz_axis": "along b", "isotope": "79Br", "quadrupole_coupling_size_MHz": 50.9, "highest_NQR_line_MHz": 28.1}, "Br3": {"Vzz_1e21_V_per_m2": 4.51, "asymmetry": 0.62, "Vzz_axis": "along a", "isotope": "79Br", "quadrupole_coupling_size_MHz": 33.6, "highest_NQR_line_MHz": 17.9}, "Br4": {"Vzz_1e21_V_per_m2": 4.8, "asymmetry": 0.72, "Vzz_axis": "along b (along its bonds to K and Pu)", "isotope": "79Br", "quadrupole_coupling_size_MHz": 35.8, "highest_NQR_line_MHz": 19.4}, "Br5": {"Vzz_1e21_V_per_m2": 1.42, "asymmetry": 0.97, "isotope": "79Br", "quadrupole_coupling_size_MHz": 10.6, "highest_NQR_line_MHz": 6.1}}}, "ground_state": {"method": "r²SCAN+U", "program": "dft", "energy_above_hull_meV_per_atom": 32, "magnetic_order": "ferromagnetic", "kind_of_order_is_decided_in_this_method": false}, "notes_on_the_results": {"notes": ["In 10²¹ V/m², Vzz comes out as +11.1 (asymmetry 0.18) at Pu. That isn't given as a value, since the f shell may be partly filled, and this calculation can't be relied on for which of its orbitals are filled.", "By Löwdin's projections, Br1's p orbital along the axis of Vzz holds 1.80 electrons, and the two across it 1.87 each on average; Br2's p orbital along the axis of Vzz holds 1.83 electrons, and the two across it 1.79 each on average; Br4's p orbital along the axis of Vzz holds 1.82 electrons, and the two across it 1.84 each on average. These counts move charge from anions to cations, so they compare only between sites with like neighbours, and to about 0.03 electron. In our tests an imbalance of under 0.2 electron followed the gradient poorly.", "Where the asymmetry is near 1, Vzz's sign and axis say little.", "The remaining notes are on the crystal's structure and ground state.", "The lowest calculated mixture of competing phases rests on the fitted energy of Pu, with which that metal's compounds can be off by 1 eV for each of its atoms. Alloys and other metal-rich compounds of Pu are left out in r²SCAN+U, and one of them might lower the mixture.", "The ground state's moments on plutonium are the spins alone, without the orbital moments that spin–orbit coupling brings. The real moments on plutonium, and their order, may be quite different, or they may vanish.", "The magnetic order is undecided, since the lowest states are too close to rank with confidence.", "The gap depends on the order: in r²SCAN+U and on the same k-points, another state, with opposed spins and no net moment, has a gap that is 0.08 eV wider.", "The electrons with a U may settle in several states, and this is the lowest that a search found in this cell."]}, "run_times": {"this_property": ["r²SCAN+U single point with electric field gradients (18 atoms, 81 k-points, spin-polarised): 57 s on 16 vCPUs (AMD EPYC).", "r²SCAN+U single point (18 atoms, 81 k-points, spin-polarised): 2.3 min on 16 vCPUs (Intel Xeon).", "Together these used 51 vCPU-minutes."]}}